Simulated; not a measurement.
{"formula": "TlHIBr", "space_group": "R3m", "property": "orbital make-up of the electronic states", "method": {"name": "r²SCAN+rVV10, with Löwdin's projections of the states", "program": "our DFT code", "known_error": "In our tests on 61 crystals, our DFT code and VASP agreed within 0.05 eV on a centre and 1 point on a share nine times in ten, but another choice of orbitals often changes a share by 10 to 60% of itself, and typically moves a centre by 0.1 eV, or by 0.3 for an early metal's d and 0.7 for a metal's p."}, "notes": ["Our DFT code projects the states on free atoms' orbitals, made orthogonal by Löwdin's method, and our own script averages over energy, so counts and shares are approximate.", "A shell's centre is the mean energy of the middle 80% of its filled states, over all its element's atoms, and its marks are the means around their 10% and 90% points. Its count includes its share of the bonds, so a formally empty shell has one too.", "The shares of the highest filled and the lowest empty state are means over any states that are degenerate with them. Those within 0.3 eV can differ, since a flatter band nearby can outweigh that state.", "The rest of the states lies in shells that aren't named, such as most elements' outer s, or in no orbital, as between the atoms.", "These states are calculated without spin–orbit coupling, which would split Br 4p, I 5p and Tl 6p.", "The remaining notes are on the crystal's structure and ground state.", "Without spin–orbit coupling, the gap in r²SCAN+rVV10 of a halide of Tl or Pb is typically about 10% too narrow.", "With spin–orbit coupling a gap in r²SCAN+rVV10 is usually too narrow, so it needn't be nearer the real one than the gap without."], "structure": {"cell": {"a": 5.062, "c": 21.591}, "sites": [["Tl", "3a", 0, 0, 0], ["H", "3a", 0, 0, 0.4883], ["I", "3a", 0, 0, 0.5868], ["Br", "3a", 0, 0, 0.4168]], "relaxed_in": "r²SCAN+rVV10", "starting_structure": "a calculated one from the Alexandria database"}, "values": {"filled_shells": {"Tl 6s": {"electrons_per_atom": 2.0, "centre_eV": -3.54, "lower_mark_eV": -4.9, "upper_mark_eV": -0.1}, "Tl 6p": {"electrons_per_atom": 0.9, "centre_eV": null, "lower_mark_eV": null, "upper_mark_eV": -0.6}, "H 1s": {"electrons_per_atom": 0.6, "centre_eV": -5.43, "lower_mark_eV": -8.1, "upper_mark_eV": -4.2}, "I 5p": {"electrons_per_atom": 5.3, "centre_eV": -0.89, "lower_mark_eV": -3.0, "upper_mark_eV": -0.1}, "Br 4p": {"electrons_per_atom": 5.2, "centre_eV": -2.38, "lower_mark_eV": -5.5, "upper_mark_eV": -0.9}}, "shares_within_0.3_eV_of_the_valence_band_top_percent": {"I 5p": 62, "Tl 6s": 20, "Br 4p": 14, "Tl 6p": 3, "the rest": 1}, "shares_within_0.3_eV_of_the_conduction_band_bottom_percent": {"Tl 6p": 69, "H 1s": 10, "Br 4p": 4, "I 5p": 2, "the rest": 15}, "shares_of_the_highest_filled_state_percent": {"I 5p": 61, "Tl 6s": 21, "Br 4p": 15, "Tl 6p": 2}, "shares_of_the_lowest_empty_state_percent": {"Tl 6p": 88, "Br 4p": 2, "H 1s": 1, "the rest": 8}}, "ground_state": {"method": "r²SCAN+rVV10", "program": "our DFT code", "energy_above_hull_meV_per_atom": 96, "magnetic_order": "none"}, "notes_on_the_results": {"notes": ["Part of Tl 6p lies far down, among the s bands, which pull its lower mark down to −12.4 eV, and can pull its centre too, which comes out at −3.08 eV, so neither is given as a value.", "Energies are from the valence-band top, and states are counted down to −12 eV, or −17 for Tl 6s, Tl 6p, I 5p and Br 4p. A shell may have gaps between its marks, so its centre is a mean and needn't be a level. Weight in a distant band can pull a mark far out, and the centre too."]}, "run_times": {"this_property": ["Our DFT code, r²SCAN+rVV10 single point with density of states (4 atoms, 6×6×6 k-mesh, 13×13×13 k-mesh for the density of states): 18 s on 16 vCPUs (Intel Xeon)."]}}